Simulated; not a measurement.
{"formula": "Tl3Y2NpTe6", "space_group": "C2/m", "property": "altermagnetism and spin splitting", "method": {"name": "r²SCAN+rVV10", "program": "dft", "known_error": "Its classing of a given order agreed with a second analysis for all 137 antiferromagnets in our tests, so it is as sure as the calculated order and structure."}, "notes": ["These values belong to the calculated collinear order, which may well not be the real one, and another order would have others.", "The values leave out spin–orbit coupling.", "The remaining notes are on the crystal's structure and ground state.", "A partly filled 5f shell has several states in r²SCAN, and a calculation can end in one that is up to 0.1 eV per atom above the lowest, with another gap and another ranking of the magnetic orders.", "The moments on neptunium are the spins alone, without the orbital moment, which opposes the spin and is usually as large or larger. The real moments on neptunium, and their order, may be quite different, or they may vanish.", "With moments on an open 5f shell, the gap in r²SCAN+rVV10 was typically one to two thirds of HSE06's in our tests, both without spin–orbit coupling, which may narrow them.", "With spin–orbit coupling a gap in r²SCAN+rVV10 is usually too narrow, so it needn't be nearer the real one than the gap without.", "r²SCAN+rVV10 can choose the wrong magnetic order, or give one to a crystal that really has none."], "caution": "The crystal's structure or ground state is in some doubt; see the notes after the results.", "structure": {"cell": {"a": 7.72, "b": 13.366, "c": 8.462, "beta": 107.7}, "sites": [["Tl", "2a", 0, 0, 0], ["Tl", "4g", 0, 0.3358, 0], ["Y", "4h", 0, 0.167, 0.5], ["Np", "2d", 0, 0.5, 0.5], ["Te", "4i", 0.2321, 0, 0.7159], ["Te", "8j", 0.2426, 0.3302, 0.718]], "relaxed_in": "r²SCAN+rVV10", "starting_structure": "a calculated one from the Alexandria database"}, "values": {"is_altermagnet": false, "largest_spin_moment_within_a_sphere_μB": 3.82}, "ground_state": {"method": "r²SCAN+rVV10", "program": "dft", "energy_above_hull_meV_per_atom": 2, "magnetic_order": "antiferromagnetic", "kind_of_order_is_decided_in_this_method": false}, "notes_on_the_results": {"notes": ["In the calculated order, spins are parallel out to 7.72 Å, and opposed in all of the Np–Np pairs at 8.46 Å and in all at 9.56 Å. The real crystal's pattern can be another.", "It isn't an altermagnet, since a translation takes one spin's atoms to the other's, which makes the two spins' bands the same at every k-point. None of the orders that were searched is one.", "The remaining notes are on the crystal's structure and ground state.", "The magnetic order is undecided, since the lowest states are too close to rank with confidence.", "The ground state's band edges weren't searched for again with spin–orbit coupling, so its gap with that may be too wide."]}}